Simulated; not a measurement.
{"fragment": "Ru(chd)(CO)", "formula": "RuC7H8O", "abbreviations": {"chd": "1,3-cyclohexadiene, C6H8"}, "face": "RuAl(100)", "about": "Part of a network of reactions for the thermal atomic layer deposition of RuAl on itself. The slab was cut from the crystal at rev-vdW-DF2's lattice (a = 2.993 Å), and is 8.8 Å thick, with its lowest 57% of atoms held and Al outermost. In rev-vdW-DF2 it had the lowest surface energy of 8 endings of 5 low-index faces that aren't polar, each in its smallest cell, at chemical potentials midway between those of the film's equilibria with its two neighbouring solids. In rev-vdW-DF2's tests of this slab with Cl, CO and an adatom, a finer k-mesh than the energies' moved an energy of adsorption by up to 0.02 eV (0.9%), a wider cell (where the site was the same) by 0.02 eV (0.9%), and more held layers by 0.02 eV (1.2%), where the percentages are of those energies' mean size.", "method": "Plane-wave PAW DFT. rev-vdW-DF2 made the structures and vibrations, from starts that learned potentials proposed, and r²SCAN+rVV10, optB88-vdW and RPBE are single points on those structures. optB88-vdW is close kin to rev-vdW-DF2, so their agreement shows little, and RPBE has no dispersion, so it binds large fragments too weakly. A star marks what is adsorbed. Each fragment is alone in its cell on a clean face, where a film that grows is crowded and rough. Energies are electronic, with no zero-point energy unless they say so. The slab is Al48Ru36, with its lowest 48 atoms held, in a cell of 1.07 nm² by 27.5 Å, with a dipole correction. Its k-mesh is 2×2 shifted for structures and 3×3 for energies, which are extrapolated from a Gaussian smearing of 0.2 eV. Each energy had a search for lower electronic states. rev-vdW-DF2's also tested for a magnet, and the other methods have spin only where it found one. Free molecules and solids were relaxed in rev-vdW-DF2 too, in cells and meshes of their own, and each method has one cutoff for them and the slab. Atoms count as bonded within 1.22 times the sum of their covalent radii plus 0.1 Å, and hollows of different stacking aren't told apart. Wavenumbers are with the slab held still, so by the reduced mass the stretch of a bond to one of its atoms is too low, by up to about half where that atom is much the lighter.", "search": "The learned potential PET-MAD relaxed 112 starts, which were made by docking it at random sites. It then tried 96 changes to the lowest. Another learned potential relaxed 144 more starts. DFT relaxed 5 of the proposed structures.", "known_errors": ["Against 9 binding energies of H, O and small molecules on Ru, Rh and Ir, derived from measurements, the mean absolute error was 0.33 eV (29% of the mean size) in rev-vdW-DF2, 0.49 (43%) in r²SCAN+rVV10, 0.33 (29%) in optB88-vdW and 0.29 (25%) in RPBE. In rev-vdW-DF2, all of them were too strong. RPBE's error is mostly that of NH₃ and two alkanes, which it binds too weakly or not at all. In rev-vdW-DF2, 7 differences between them of over 0.2 eV (0.61 on average) were 25% off, and 100% had the right sign. So rev-vdW-DF2 missed our pass mark (0.2 eV and 25%, with differences under 50% off and 85% right in sign). Trends between faces are barely tested. No measured case had a halogen, a precursor or a large ligand, or was on Mo or a compound.", "In all 26 whole reactions that were checked against tabulated enthalpies (of metal halides, carbonyls and RuO₄), all four methods put the way from the gaseous precursor to the film too far uphill, by a mean 1.6 to 1.9 eV a molecule (47% to 57% of the mean size). Their spread doesn't show this error, and how it's shared among the steps is unknown.", "A random 75 early fragments were searched again, about three times as hard and from another seed. In rev-vdW-DF2 that found a state over 0.1 eV lower (3% of a mean formation energy) in 6 of them, by at most 0.8 eV. The larger ones among them had had about 50 to 65 starts on PET-MAD, where later ones have 112."], "first_starts_that_became_something_else_on_PET-MAD": {"RuH(cyclo[CCHCH2CH2CHCH])(CO)*": 3}, "formation_energy_eV": {"reaction": "Ru(solid) + 7 CH4(g) + H2O(g) → Ru(chd)(CO)* + 11 H2(g)", "rev-vdW-DF2": 6.13, "r²SCAN+rVV10": 7.15, "optB88-vdW": 6.0, "RPBE": 7.98, "range": "1.98 eV, 29% of their mean size (1.15 eV without RPBE)", "signs": "agree"}, "in_rev-vdW-DF2": {"bonded": "Ru to 4 Al and 1 Ru", "bonds_to_the_slab_Å": {"Ru1–Al(s)": [2.58, 2.58, 2.63, 2.63], "Ru1–Ru(s)": [3.02]}, "own_bonds_Å": {"Ru1–C2": 2.13, "Ru1–C4": 2.13, "C2–C4": 1.44, "Ru1–C6": 2.37, "C4–C6": 1.45, "C6–C8": 1.53, "C8–C11": 1.53, "Ru1–C14": 2.36, "C2–C14": 1.45, "C11–C14": 1.53, "Ru1–C16": 1.86, "C16–O17": 1.18}, "bader_charge_e": -2.02, "bader_charges_e": {"Ru1": -0.72, "C2": -0.1, "C4": -0.1, "C6": -0.27, "C8": 0.05, "C11": 0.05, "C14": -0.26, "C16": 0.57, "O17": -1.17}, "work_function_eV": {"clean": 3.36, "with_it": 3.53}, "d_band_centre_of_the_bonded_atoms_when_clean_eV": -1.24, "largest_move_of_a_slab_atom_Å": 0.17, "wavenumbers_cm-1": "46 66 83 96 109 125 153 155 214 238 295 327 433 452 499 523 524 571 639 754 785 824 832 861 884 922 966 979 1001 1054 1068 1103 1138 1186 1200 1274 1284 1339 1372 1388 1398 1415 1814 2774 2775 2914 2932 2991 2994 3081 3093", "poses_and_their_eV_above_it_on_the_structures_mesh": [["Ru to 4 Al and 1 Ru", 0.0], ["Ru to 4 Al and 1 Ru; C to 1 Al", 0.21]], "structure_Å": "Ru1 0.00 0.00 1.71; C2 -0.95 -0.15 3.61; H3 -1.03 0.76 4.22; C4 0.24 -0.95 3.60; H5 1.11 -0.69 4.20; C6 0.20 -2.12 2.75; H7 1.13 -2.70 2.73; C8 -1.06 -2.96 2.92; H9 -1.12 -3.73 2.12; H10 -0.98 -3.54 3.86; C11 -2.33 -2.10 2.93; H12 -2.89 -2.25 3.87; H13 -3.03 -2.44 2.13; C14 -2.02 -0.62 2.77; H15 -2.91 0.03 2.76; C16 1.00 1.50 2.20; O17 1.58 2.37 2.75; Ru(s) -0.04 -0.06 -1.31; Al(s) -2.07 -0.43 0.15; Al(s) 0.39 -2.08 0.15; Al(s) 2.00 0.32 0.11; Al(s) -0.47 1.97 0.11"}, "run_times": ["a search for a fragment's poses with the learned potential PET-MAD (101 atoms): 910 s on 16 vCPUs (AMD EPYC).", "relaxations with a learned potential, and not DFT (101 atoms): 28 s on one shared H100.", "rev-vdW-DF2 relaxation of a slab, 6 runs (84 to 101 atoms): 28 to 381 s each on 16 vCPUs (AMD EPYC).", "rev-vdW-DF2 single point on a slab, with a search for lower electronic states, 3 runs (84 to 101 atoms): 16 to 463 s each on 16 vCPUs (AMD EPYC).", "r²SCAN+rVV10 single point on a slab, with a search for lower electronic states, 2 runs (84 to 101 atoms): 105 to 247 s each on 16 vCPUs (AMD EPYC).", "optB88-vdW single point on a slab, with a search for lower electronic states, 2 runs (84 to 101 atoms): 30 to 78 s each on 16 vCPUs (AMD EPYC).", "RPBE single point on a slab, with a search for lower electronic states, 2 runs (84 to 101 atoms): 25 to 44 s each on 16 vCPUs (AMD EPYC).", "rev-vdW-DF2 force constants of an adsorbate by finite differences in the DFT code, 3 runs (101 atoms): 672 to 889 s each on 16 vCPUs (AMD EPYC)."]}